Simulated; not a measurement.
{"formula": "ScRu3Ga2", "space_group": "Cmmm", "property": "orbital make-up of the electronic states", "method": {"name": "r²SCAN, with Löwdin's projections of the states", "program": "our DFT code", "known_error": "In our tests on 61 crystals, our DFT code and VASP agreed within 0.05 eV on a centre and 1 point on a share nine times in ten, but another choice of orbitals often changes a share by 10 to 60% of itself, and typically moves a centre by 0.1 eV, or by 0.3 for an early metal's d and 0.7 for a metal's p."}, "notes": ["Our DFT code projects the states on free atoms' orbitals, made orthogonal by Löwdin's method, and our own script averages over energy, so counts and shares are approximate.", "A shell's centre is the mean energy of the middle 80% of its filled states, over all its element's atoms, and its marks are the means around their 10% and 90% points. Its count includes its share of the bonds, so a formally empty shell has one too.", "Energies are from the Fermi level, and states are counted down to −12 eV, or −17 for Sc 3d, Ga 4s and Ga 4p. A shell may have gaps between its marks, so its centre is a mean and needn't be a level. Weight in a distant band can pull a mark far out, and the centre too.", "Densities of states are of both spins, and are converged to about 5%, except beside narrow peaks and in dips. Those at the Fermi level are averaged over about 0.1 eV, so beside a steep edge they take in its tail.", "The rest of the states lies in shells that aren't named, such as most elements' outer s, or in no orbital, as between the atoms. Most metals' empty p shells aren't projected on, so their neighbours' counts and shares take in part of that weight.", "The d shell of Sc is wide enough to take in part of the neighbours' states, so its weight in the filled states and at the Fermi level can be too high."], "caution": "The crystal's structure or ground state is in some doubt; see the notes after the results.", "values": {"filled_shells": {"Sc 3d": {"electrons_per_atom": 1.8, "centre_eV": -2.25, "lower_mark_eV": -4.7, "upper_mark_eV": -0.7}, "Ru 4d": {"electrons_per_atom": 7.4, "centre_eV": -2.06, "lower_mark_eV": -4.3, "upper_mark_eV": -0.5}, "Ga 4s": {"electrons_per_atom": 1.0, "centre_eV": -7.16, "lower_mark_eV": -8.8, "upper_mark_eV": -3.7}, "Ga 4p": {"electrons_per_atom": 2.1, "centre_eV": -3.34, "lower_mark_eV": -6.5, "upper_mark_eV": -1.0}}, "states_at_the_fermi_level_per_eV_per_atom": 0.7, "mean_states_per_eV_per_atom_in_ranges_from_the_fermi_level": {"−1.5 to 0 eV": 1.08, "−0.3 to 0 eV": 0.92, "0 to 0.3 eV": 0.57, "0 to 1.5 eV": 0.33}, "shares_at_the_fermi_level_percent": {"Ru 4d": 80, "Ga 4p": 8, "Sc 3d": 5, "Ga 4s": 1, "the rest": 5}, "states_at_the_fermi_level_per_eV_per_atom_of_its_element": {"Sc 3d": 0.23, "Ru 4d": 1.12, "Ga 4s": 0.022, "Ga 4p": 0.17}}, "structure": {"cell": {"a": 4.29, "b": 12.914, "c": 3.126}, "sites": [["Sc", "2a", 0, 0, 0], ["Ru", "2c", 0.5, 0, 0.5], ["Ru", "4j", 0, 0.1814, 0.5], ["Ga", "4i", 0, 0.3418, 0]], "relaxed_in": "r²SCAN", "starting_structure": "a calculated one from the Alexandria database"}, "ground_state": {"method": "r²SCAN", "program": "our DFT code", "energy_above_hull_meV_per_atom": 7, "magnetic_order": "ferromagnetic", "kind_of_order_is_decided_in_this_method": false}, "notes_on_the_results": {"notes": ["Within 1.5 eV of the Fermi level the density of states, per eV and atom and averaged over about 0.1 eV, is highest (1.42) at the lower end of that range. Within 1.5 eV of the Fermi level it is lowest (0.22) at +1.15 eV.", "The remaining notes are on the crystal's structure and ground state.", "The crystal lies 7 meV per atom above another structure of this formula, one built by analogy with a form of HfRu₃Ga₂, in space group P-3m1.", "The magnetic order is undecided, since the lowest states are too close to rank with confidence. DFT often gives a metal weak moments that the real one lacks, so this one's may not be real.", "The ground state leaves out spin–orbit coupling, which is strong on Ru, and can change or remove the moments, and with them the order and any gap."]}, "run_times": {"this_property": ["Our DFT code, r²SCAN single point with density of states (6 atoms, 891 k-points, 5,376-point k-mesh for the density of states, spin-polarised): 51 s on 16 vCPUs (AMD EPYC)."]}}